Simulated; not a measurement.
{"property": "adsorption energy", "adsorbate": "Ru(chd)(CO)3", "adsorbate_name": "tricarbonyl(1,3-cyclohexadiene)ruthenium", "adsorbate_formula": "C9H8O3Ru", "surface": "Ru(0001), with a full layer of H in fcc hollows", "series": ["Adsorption of compounds of Ru on Ru(0001), with a full layer of H in fcc hollows, changing the ligands", "Adsorption of Ru(chd)(CO)3 on Ru(0001), changing how the surface is ended"], "definition": "The energy of the slab with one adsorbate, less those of the relaxed clean slab and the free adsorbate, so that a negative one means binding. It has no zero-point, thermal or spin–orbit term.", "method": "Plane-wave PAW DFT, with a dipole correction and Gaussian smearing of 0.2 eV, extrapolated to none. r²SCAN+rVV10 relaxed the slabs at a cutoff of 570 eV with a shifted 2×2 mesh, and their energies are single points with a shifted 3×3 mesh. rev-vdW-DF2 and vdW-DF2 each relaxed the lowest structure and its references again, with no search of its own (so a looser form may be lower in it) and with the slab scaled to its own lattice, at 510 eV (570 for vdW-DF2). The free adsorbate is in a box, at Γ with 0.01 eV of smearing, relaxed from a conformer that the learned potential OrbMol chose. The DFT code's cutoffs are the middle of a smooth edge, and its single points have its search for lower electronic states. The slab's runs have no spin, and that with the adsorbate was tested for a magnetic state.", "slab": "The slab was cut from the bulk crystal, with 4 atomic layers. The lowest 2 are held at the bulk's places. Its cell has 64 Ru and 16 H, and one adsorbate on one side, which is 0.99 per nm².", "search": "The learned potential PET-MAD with D3 and another learned potential proposed poses from 240 starts and 48 further moves. DFT took a few steps in 14 trials, and went on to relax 5. The search was for the whole molecule, and didn't look for its reactions, whose products may lie much lower. A further search with PET-MAD, from 80 more starts, let the molecule's ligands slip on its metal, and DFT's trials include its best whole poses. Starts were put in contact, so a barrier may lie between the gas and a structure here.", "known_errors": "This sort of face wasn't checked against measurements. On others r²SCAN+rVV10 mostly bound small adsorbates too strongly, with mean errors of 23% for atoms, radicals and CO on bare metals, 31% for other molecules there and 41% on bare conducting compounds. Against the RPA on its own structures, on Cu, Ru, Mo and TiN, r²SCAN+rVV10 bound molecules more strongly by 0.42 eV on average (44%, in 38 cases), and atoms and radicals by 0.45 eV (12%, in 17). rev-vdW-DF2 did so by 21% and 13%. In 70 random cases, two searches that were at least as thorough as this one differed by over 0.05 eV in five (by up to 1.2 eV, or about 50%), and in a sixth only one of them found a minimum with the molecule whole. So a lower structure is missed in a few per cent or more. In 25 cases, 1.3 to 2 times the area moved the energy by 0.02 eV on average (1%), and 0.19 at most. On ten metallic faces two more held layers moved CO's and O's energies by 0.06 eV on average (2%), and by 0.13 at most.", "adsorption_energy_eV": {"r²SCAN+rVV10": -0.68, "rev-vdW-DF2": -0.53, "vdW-DF2": -0.53}, "agreement": "The 3 functionals agree on the sign. They span 0.15 eV, or 22% of r²SCAN+rVV10's value.", "log10_of_the_desorption_rate_per_s": {"about": "Only an estimate, which takes the binding energy for the barrier. Its prefactor of 1e16 per second is assumed, and could be off by two or three powers of ten. Each 0.1 eV of error in the energy is about another, and r²SCAN+rVV10 mostly binds too strongly, so the true rate is probably higher, and may lie outside the range. A reaction may come first.", "150 °C": {"r²SCAN+rVV10": 8, "range_over_the_functionals": [8, 10]}, "300 °C": {"r²SCAN+rVV10": 10, "range_over_the_functionals": [10, 11]}}, "in_r²SCAN+rVV10": {"geometry": {"about": "A bond here is a distance within 0.4 Å of the sum of two covalent radii, or 0.3 Å with H.", "binding": "No atom of it is within bonding distance of the surface, and it has no ordinary hydrogen bond.", "pair_that_comes_nearest_to_a_bond_ang": {"adsorbate H to surface Ru": 3.01}, "height_of_its_lowest_O_over_the_outermost_Ru_ang": 3.56, "largest_move_in_the_slab_but_for_H_ang": {"Ru": 0.0}, "shortest_distance_to_its_periodic_images_ang": 5.56}, "parts_of_the_energy_eV": {"straining_the_slab": 0.0, "straining_the_adsorbate": 0.01, "between_its_periodic_images_without_the_slab": -0.02, "joining_the_two_in_those_shapes": -0.67}, "rVV10's_term_within_the_whole_eV": -0.54, "bader_charges_e": {"net_on_the_adsorbate's_atoms": -0.01}, "dipole_of_the_free_adsorbate_debye": 3.11, "work_function_clean_and_covered_eV": [5.08, 4.96], "d_band_centre_of_the_clean_site_from_the_fermi_level_eV": {"Ru": -1.82}, "other_relaxed_structures": [{"binding": "1 of its C is bonded to 1 Ru of the surface; its Ru is bonded to 1 H of the surface.", "closest_bonds": ["adsorbate C (which had bonds to 1 O and 1 Ru) to surface Ru (which had 3 H among its neighbours), 1.93 Å", "adsorbate Ru (which had bonds to 7 C) to surface H (which had bonds to 3 Ru), 1.98 Å"], "energy_from_the_same_zero_eV": -0.05}], "structure": {"about": "In Å, from the slab's nearest atom, with z along the outward normal.", "cell_ang": [[10.788, 0.0, 0.0], [-5.394, 9.343, 0.0], [0.0, 0.0, 28.0]], "adsorbate": ["Ru 1.14 1.07 3.65", "C -0.09 -1.18 5.38", "C -1.15 -0.07 5.39", "C -1.01 0.84 4.19", "C -0.76 0.26 2.90", "C 0.22 -0.77 2.89", "C 0.80 -1.07 4.16", "H -0.57 -2.17 5.38", "H 0.52 -1.14 6.28", "H -2.16 -0.49 5.40", "H -1.07 0.53 6.30", "H -1.63 1.73 4.20", "H -1.18 0.64 1.98", "H 0.57 -1.20 1.96", "H 1.66 -1.73 4.15", "C 1.67 1.55 5.42", "O 1.93 1.78 6.51", "C 0.96 2.85 2.95", "O 0.82 3.93 2.59", "C 2.89 0.83 2.92", "O 3.96 0.66 2.54"], "nearest_atoms_of_the_slab": ["H 0.00 0.00 0.00", "H 1.36 -2.34 0.01", "H -2.70 -0.01 0.02", "H -1.35 2.33 0.02", "H 0.00 4.67 0.01", "H 2.69 -0.02 0.01", "H -1.35 -2.34 0.02", "H 5.41 -0.01 0.02", "H 1.36 2.33 0.02", "Ru -1.35 0.78 -1.02", "H 4.04 2.34 0.02", "Ru 0.00 -1.56 -1.02", "H 2.70 4.66 0.02", "Ru 4.04 0.78 -1.02", "Ru 1.35 0.78 -1.01", "Ru 2.70 -1.56 -1.02", "Ru 0.00 3.11 -1.02", "H -4.05 2.33 0.02"]}}, "as_the_other_functionals_relaxed_it": {"rev-vdW-DF2": {"lattice_longer_by_percent": 0.5, "distance_from_its_H_to_Ru_ang": 3.07}, "vdW-DF2": {"lattice_longer_by_percent": 3.6, "distance_from_its_H_to_Ru_ang": 3.28}}, "orbital_levels_from_the_vacuum_eV": {"about": "An empty level within 1.2 eV of the vacuum is left out.", "r²SCAN+rVV10": {"free_adsorbate": {"highest_filled": -5.76, "lowest_empty": -1.55}}}, "runs_below": "They are those on the slab with its adsorbate, and any that ran out of memory. The references' had like inputs, and are left out with their warnings. The first steps were stopped after six on purpose, which the DFT code can call a failure.", "run_times": ["relaxations with a learned potential, and not DFT (101 atoms): 42 s on one shared H100.", "search for poses with the learned potential PET-MAD-S 1.6.0 and D3, 2 runs (101 atoms): 947 to 1,624 s each on 16 vCPUs (AMD EPYC, Intel Xeon).", "r²SCAN+rVV10 first steps from several poses in the DFT code, 4 runs (101 atoms): 492 to 1,543 s each on 8 vCPUs (AMD EPYC, Intel Xeon).", "r²SCAN+rVV10 relaxation, 7 runs (101 atoms): 297 to 1,297 s each on 8 vCPUs (AMD EPYC, Intel Xeon).", "r²SCAN+rVV10 single point (101 atoms): 1,097 s on 16 vCPUs (AMD EPYC).", "r²SCAN+rVV10 single point, 4 runs (101 atoms): 465 to 649 s each on 8 vCPUs (AMD EPYC).", "rev-vdW-DF2 relaxation (101 atoms): 476 s on 8 vCPUs (AMD EPYC).", "rev-vdW-DF2 single point (101 atoms): 137 s on 8 vCPUs (AMD EPYC).", "vdW-DF2 relaxation (101 atoms): 411 s on 8 vCPUs (AMD EPYC).", "vdW-DF2 single point (101 atoms): 168 s on 8 vCPUs (AMD EPYC)."]}